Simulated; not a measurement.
{"formula": "MgCdSn2As4", "space_group": "I-4", "property": "point defect", "of": {"defect": "Li on Mg's site"}, "method": {"name": "HSE06 supercell at one k-point, with the atoms held where r²SCAN+rVV10 left them after a search in PBEsol, and corrected for its size", "program": "VASP 6.6.1, with our DFT code for the band gap and the permittivities, and pydefect 0.10.1 for the correction", "known_error": "Only two deep acceptors' levels were checked, which were 0.06 and 0.13 eV deeper than measured."}, "notes": ["Charges from +1 to −1 were calculated, in a supercell of 48 atoms whose images lie 11.3 Å apart. There, at one mean-value k-point, away from Γ, VASP relaxed eight defect structures with PBEsol, and then, with r²SCAN+rVV10, the best at each charge that the defect held. A relaxation stops, often at its first step in the second functional, once it is predicted to gain under 4 meV more in the first or 8 meV in the second, and that gain is counted. One that runs out of steps may have up to 50 meV left. The size correction (after Kumagai and Oba) uses a static permittivity of 13.8 to 14.3 by axis.", "Only the nearest neighbours are listed, so longer bonds may be left out.", "A shallow level's depth isn't the hybrid's own, since the model takes its mass and permittivity from the study in r²SCAN."], "caution": "Some of these results are doubtful; see the notes after them.", "structure": {"cell": {"a": 6.094, "c": 11.909}, "sites": [["Mg", "2a", 0, 0, 0], ["Cd", "2c", 0, 0.5, 0.25], ["Sn", "2b", 0, 0, 0.5], ["Sn", "2d", 0, 0.5, 0.75], ["As", "8g", 0.2469, 0.2521, 0.8765]], "relaxed_in": "r²SCAN+rVV10", "starting_structure": "a calculated one from the Open Quantum Materials Database"}, "values": {"host_band_gap_eV": 0.84, "stable_charges": [0, -1], "transition_levels": [{"charges": "0/-1", "above_valence_band_eV": 0.02, "below_conduction_band_eV": 0.82, "kind": "shallow acceptor"}]}, "ground_state": {"method": "r²SCAN+rVV10", "program": "our DFT code", "energy_above_hull_meV_per_atom": 0, "magnetic_order": "none"}, "notes_on_the_results": {"notes": ["VASP then ran HSE06 on two of the defect's structures and on the perfect cell, with the atoms held. Those are the states that were stable in r²SCAN or might become so, and the hybrid hasn't tested any other charge. The valence-band top is the perfect cell's highest level, moved by r²SCAN's step from its k-point to the true top, and the gap of 0.8 eV is HSE06's by our DFT code. These values leave out spin–orbit coupling, which narrows the ground state's gap by 0.08 eV.", "As the Fermi level rises through the gap, the defect's charge goes from 0 to −1. (0/−1) is shallow: no deeper state of its hole was found, and a hydrogen-like model with a calculated band mass of 0.29 free-electron masses binds it by roughly 0.02 eV. No positive state was found to be stable in the gap.", "Counting from the valence-band top, the study from r²SCAN+rVV10's energies, in the same gap, has (0/−1) shallow, about 0.02 eV from the valence-band top by a hydrogen-like model.", "At a charge of −1, it has 4 As at 2.49 Å, where Mg had 4 As at 2.61 Å.", "In HSE06 some of the charge is in a band at a charge of 0, so that state is left out.", "These further numbers aren't settled. A state at a charge of 0 isn't counted, since some of the charge is in a band. If it is counted, then by HSE06's own states, at 0 and −1, (0/−1) lies 0.10 eV above the valence-band top. The energy of so spread a hole depends on the cell. At its one k-point, the perfect crystal's highest filled level lies 0.20 eV below the valence-band top, and the hole gains up to 0.10 eV by exchange with itself.", "The remaining notes are on the crystal's structure and ground state.", "At its size, the gap in r²SCAN+rVV10 is typically 20 to 40% too narrow, by our tests, and can be under half the real one."]}, "run_times": {"this_property": ["Our DFT code, r²SCAN single point, 2 runs (8 atoms): 11 s (4×4×4 k-mesh) and 19 s (200 k-points) on 4 vCPUs (AMD EPYC).", "Our DFT code, r²SCAN single point with band energies, 3 runs (8 atoms, 5×5×5 k-mesh): from 12 s (bands at 3 k-points) to 30 s (bands at 97 k-points) on 4 vCPUs (AMD EPYC), summing to 56 s.", "Our DFT code, HSE06 single point (8 atoms, 75 k-points): 43 s on 16 vCPUs (AMD EPYC).", "Our DFT code, r²SCAN DFPT Γ-point phonons, permittivity and Born charges with their ground state (8 atoms, 200 k-points, further k-points of its own for the field's response): 2.8 min on 16 vCPUs (AMD EPYC).", "pydefect, finite-size charge corrections, 8 runs: 2 to 3 s each on 4 vCPUs, summing to 18 s.", "Its runs, timed or not, include those on the perfect crystal, and the semilocal search for the defect's structures."]}}